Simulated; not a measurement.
{"formula": "EuB12H12", "space_group": "P31c", "property": "refractive index and optical absorption", "method": {"name": "r²SCAN by independent particles, moved to HSE06's gap, without excitons, local fields, phonons or spin–orbit coupling", "program": "dft", "known_error": "We have no test on magnets, and in our tests on 54 other crystals with direct gaps over 1.2 eV, it missed the refractive index measured below the gap by 3% on average."}, "notes": ["In a magnet one shift for all transitions is crude, and those within an ion's own shell, which colour many such crystals, are missing. r²SCAN misplaces the f levels of Eu, so the transitions from or to them are unreliable.", "The onsets share the error of HSE06's gap. In our tests on three rock-salt chalcogenides of divalent europium, HSE06's gap was 1 to 1.5 eV narrower than the measured one, and we have no test on its other compounds.", "The remaining notes are on the crystal's structure and ground state.", "r²SCAN can make the volume of a compound of divalent Eu 5% too small.", "r²SCAN puts europium's filled 4f states too high, so the real gap may be much wider than r²SCAN's.", "r²SCAN can choose the wrong magnetic order, or give one to a crystal that really has none."], "caution": "The crystal's structure or ground state is in some doubt; see the notes after the results.", "structure": {"cell": {"a": 6.984, "c": 11.364}, "sites": [["Eu", "2b", "1/3", "2/3", -0.0022], ["B", "6c", 0.07, 0.4718, 0.3413], ["B", "6c", 0.1364, 0.7345, 0.3978], ["B", "6c", 0.1706, 0.5447, 0.4868], ["B", "6c", 0.2126, 0.7097, 0.2519], ["H", "6c", -0.0016, 0.7826, 0.4196], ["H", "6c", 0.0585, 0.4575, 0.5715], ["H", "6c", 0.1163, 0.4503, 0.8177], ["H", "6c", 0.1265, 0.7415, 0.1686]], "relaxed_in": "r²SCAN", "starting_structure": "a guess, made by putting other elements into another crystal's structure, and relaxing or resizing it with learned potentials"}, "values": {"refractive_index_at_long_wavelengths": 1.78, "electronic_permittivity": 3.15, "refractive_index_at_589_nm": 1.8, "birefringence_at_long_wavelengths": 0.005, "birefringence_at_589_nm": 0.005, "abbe_number": 43, "onset_of_direct_absorption_at_1_per_μm_eV": 4.66, "onset_above_band_gap_eV": 0.0, "onset_of_direct_absorption_at_10_per_μm_eV": 4.7, "direct_absorption_at_589_nm_per_μm": 0, "efficiency_of_an_ideal_solar_cell_0.5_μm_thick_by_direct_absorption_percent": 0.0}, "ground_state": {"method": "r²SCAN", "program": "dft", "energy_above_hull_meV_per_atom": 0, "magnetic_order": "ferromagnetic", "kind_of_order_is_decided_in_this_method": false}, "notes_on_the_results": {"notes": ["Every transition is moved up by 2.17 eV, which makes the least direct gap 4.66 eV, as in HSE06. That is also its band gap.", "The transition across r²SCAN's least direct gap, at M, is weak: its Kane energy 2|p|²/m is 0.18 eV, as a mean over polarisations (0.18 across c and 0.16 along c). That is summed over the 14 transitions within about 0.03 eV of the lowest. No transition at that point up to 3.0 eV higher has a mean Kane energy of 1 eV. But absorption is strong just above that gap, so the transition across the least direct gap doesn't describe the edge.", "Up to 12 eV, the mean ε₂, smoothed by 0.1 eV, has peaks of 0.96 at 4.8 eV, 7.3 at 9.3 eV and 5.0 at 11.3 eV.", "The remaining notes are on the crystal's structure and ground state.", "The magnetic order is undecided, since the lowest states are too close to rank with confidence.", "The gap depends on the order: in r²SCAN and on the same k-points, another state, with opposed spins and no net moment, has a gap that is 0.07 eV wider."]}, "run_times": {"this_property": ["HSE06 single point with band energies (50 atoms, 18 k-points, bands at 3 k-points, spin-polarised): 2.9 min on 16 vCPUs (Intel Xeon).", "r²SCAN single point with independent-particle optics (50 atoms, 81 k-points, 215 bands, k·p interpolation between the k-points, spin-polarised): 1.9 min on 16 vCPUs (Intel Xeon).", "r²SCAN single point with independent-particle optics (50 atoms, 81 k-points, 1 k-point for the optics, 89 empty bands, spin-polarised): 81 s on 16 vCPUs (Intel Xeon).", "Together these used 99 vCPU-minutes."]}}